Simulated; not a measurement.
{"formula": "In2Cr2F7", "space_group": "Cmmm", "property": "lattice thermal conductivity", "of": {"temperature_K": 300}, "method": {"name": "harmonic phonons by finite displacements in r²SCAN+U+rVV10", "program": "Our DFT code for the forces and phonopy 4.13 for the interpolation, with our own scripts for the force constants and sums", "known_error": "In our tests of r²SCAN, 11 of 136 crystals with a measured structure had an imaginary mode, and in 7 crystals whose lowest mode was at 20i to 73i cm⁻¹, VASP's lay within 9 cm⁻¹ of it."}, "notes": ["The electrons are smeared by 0.15 eV, which weakens any anomaly that comes from the Fermi surface.", "r²SCAN can invent an imaginary mode in a magnetic metal: in our test it gave a stable ferromagnet (hcp Co) a large one, in two programs.", "The k-points can move a metal's low modes far: in our tests a denser mesh raised one by half in one metal, and made a large imaginary one real in another.", "Wavevectors q are in the reciprocal axes of the conventional cell.", "The remaining notes are on the crystal's structure and ground state.", "r²SCAN+U+rVV10 can choose the wrong magnetic order, or give one to a crystal that really has none."], "caution": "Some of these results are doubtful; see the notes after them.", "values": {"conductivity_W_per_m_K": null}, "structure": {"cell": {"a": 6.409, "b": 8.659, "c": 5.43}, "sites": [["In", "4g", 0.2762, 0, 0], ["Cr", "4j", 0, 0.2415, 0.5], ["F", "2c", 0.5, 0, 0.5], ["F", "4k", 0, 0, 0.2465], ["F", "8m", 0.25, 0.25, 0.2621]], "relaxed_in": "r²SCAN+U+rVV10 (U = 1 eV on Cr)", "starting_structure": "a calculated one from the Alexandria database"}, "ground_state": {"method": "r²SCAN+U+rVV10", "program": "our DFT code", "energy_above_hull_meV_per_atom": 198, "magnetic_order": "antiferromagnetic"}, "notes_on_the_results": {"notes": ["No conductivity was calculated, since the Boltzmann equation needs every phonon to be real.", "The imaginary modes weren't calculated again with more k-points, although too few can make one where the bands are steep.", "There are imaginary modes at 6 of the 6 wavevectors that were calculated. The lowest calculated mode is 231i cm⁻¹ at q = (1/2, 1/2, 1/2). It has 97% of its kinetic energy on F. F moves furthest. So the crystal, as calculated, would distort at 0 K, unless zero-point motion prevents it. Heat can make such a structure stable, which harmonic phonons can't show.", "The remaining notes are on the crystal's structure and ground state.", "The crystal comes out as a metal with its U, which suits insulators: a U favours moments, and an order of charges or orbitals that would open a gap can be missed."]}, "run_times": {"this_property": ["Our DFT code, r²SCAN+U+rVV10 single point, 50 runs (spin-polarised): from 29 s (22 atoms, 240 k-points) to 19 min (44 atoms, 120 k-points) on 16 vCPUs, summing to 4.0 h.", "phonopy, phonon spectrum and thermal properties from given force constants (11 atoms): 2 s on 4 vCPUs (AMD EPYC).", "phonopy, phonon density of states from given force constants (11 atoms): 1 s on 4 vCPUs (AMD EPYC).", "Together these used 63 vCPU-hours."]}}